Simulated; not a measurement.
{"formula": "GdNiBC", "space_group": "P4/nmm", "property": "plasma frequency and Fermi velocity", "method": {"name": "r²SCAN", "program": "The DFT code and BoltzTraP2 26.3.1", "known_error": "In our tests on 28 metals, its plasma frequencies missed the measured ones by 13% in the median and were mostly too high, most of all in the magnets Fe and FeSn, at 1.7 and 2.6 times the measured."}, "notes": ["BoltzTraP2 interpolated the bands from 195 irreducible k-points. The sums over the Fermi surface are at 300 K, without spin–orbit coupling. The plasma frequency is Drude's, unscreened. All electrons are taken to have one mean free path λ, which isn't calculated. Correlations that make electrons heavier are left out.", "These are the figures of the magnetic order that is given, and can change much with that order.", "The remaining notes are on the crystal's structure and ground state.", "r²SCAN can choose the wrong magnetic order in a metal."], "caution": "The crystal's structure or ground state is in some doubt; see the notes after the results.", "structure": {"origin_choice": 2, "cell": {"a": 3.618, "c": 7.527}, "sites": [["Gd", "2c", 0.25, 0.25, 0.3319], ["Ni", "2a", 0.75, 0.25, 0], ["B", "2c", 0.25, 0.25, 0.8588], ["C", "2c", 0.25, 0.25, 0.6602]], "relaxed_in": "r²SCAN", "starting_structure": "a calculated one, made by putting other elements into a structure from the Materials Project or the Crystallography Open Database and relaxing it with the learned potential PET-OMat"}, "values": {"plasma_frequency_eV": 3.28, "rms_fermi_velocity_1e5_m_per_s": 5.16, "resistivity_times_mean_free_path_1e-16_ohm_m2": 26.4, "lowest_plasma_frequency_eV": 2.95, "highest_plasma_frequency_eV": 3.43, "resistivity_times_mean_free_path_along_best_axis_1e-16_ohm_m2": 24.5, "resistivity_times_mean_free_path_along_worst_axis_1e-16_ohm_m2": 31.3, "spin_polarisation_of_current_percent": 21}, "ground_state": {"method": "r²SCAN", "program": "dft", "energy_above_hull_meV_per_atom": 0, "magnetic_order": "ferromagnetic", "kind_of_order_is_decided_in_this_method": false}, "notes_on_the_results": {"notes": ["The plasma frequency is 3.43 eV in the ab plane and 2.95 along c, with a root mean square of 3.28.", "The resistivity times λ is 24.5 × 10⁻¹⁶ Ω m² in the ab plane and 31.3 along c, with a harmonic mean of 26.4.", "The mean plasma frequency is 2.55 eV for the majority spin and 2.06 eV for the minority spin, which add in squares. In these sums the two spins have 0.13 and 0.07 states per eV and atom, with root-mean-square velocities of 4.95 and 5.53 × 10⁵ m/s. With one relaxation time, the current's spin polarisation is 21%, in favour of the majority spin.", "The remaining notes are on the crystal's structure and ground state.", "The magnetic order is undecided, since the lowest states are too close to rank with confidence."]}, "run_times": {"this_property": ["r²SCAN single point with band energies, 3 runs (8 atoms, 1,024 k-points, spin-polarised): from 18 s (bands at 84 k-points) to 21 s (bands at 320 k-points) on 16 vCPUs (Intel Xeon), summing to 57 s.", "BoltzTraP2, band interpolation and Boltzmann transport, 2 runs (8 atoms): 11 s (10 bands, 195 irreducible k-points) and 12 s (9 bands, 84 irreducible k-points) on 4 vCPUs (AMD EPYC).", "Together these used 17 vCPU-minutes."]}}